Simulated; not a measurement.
{"formula": "Mg4Au3Ge", "space_group": "P4/mmm", "property": "orbital make-up of the electronic states", "method": {"name": "r²SCAN, with Löwdin's projections of the states", "program": "our DFT code", "known_error": "In our tests on 61 crystals, our DFT code and VASP agreed within 0.05 eV on a centre and 1 point on a share nine times in ten, but another choice of orbitals often changes a share by 10 to 60% of itself, and typically moves a centre by 0.1 eV, or by 0.3 for an early metal's d and 0.7 for a metal's p."}, "notes": ["Our DFT code projects the states on free atoms' orbitals, made orthogonal by Löwdin's method, and our own script averages over energy, so counts and shares are approximate.", "A shell's centre is the mean energy of the middle 80% of its filled states, over all its element's atoms, and its marks are the means around their 10% and 90% points. Its count includes its share of the bonds, so a formally empty shell has one too.", "Energies are from the Fermi level, and states are counted down to −12 eV, or −17 for Ge 4s and Ge 4p. A shell may have gaps between its marks, so its centre is a mean and needn't be a level. Weight in a distant band can pull a mark far out, and the centre too.", "Densities of states are of both spins, and are converged to about 5%, except beside narrow peaks and in dips. Those at the Fermi level are averaged over about 0.1 eV, so beside a steep edge they take in its tail.", "These states are calculated without spin–orbit coupling, which would split Au 5d."], "caution": "Some of these results are doubtful; see the notes after them.", "structure": {"cell": {"a": 3.239, "c": 13.634}, "sites": [["Mg", "2g", 0, 0, 0.1218], ["Mg", "2g", 0, 0, 0.3649], ["Au", "1c", 0.5, 0.5, 0], ["Au", "2h", 0.5, 0.5, 0.2431], ["Ge", "1d", 0.5, 0.5, 0.5]], "relaxed_in": "r²SCAN", "starting_structure": "a calculated one from the Alexandria database"}, "values": {"filled_shells": {"Au 5d": {"electrons_per_atom": 9.8, "centre_eV": -5.17, "lower_mark_eV": -6.2, "upper_mark_eV": -4.0}, "Ge 4s": {"electrons_per_atom": 1.8, "centre_eV": -8.15, "lower_mark_eV": -10.5, "upper_mark_eV": -2.8}, "Ge 4p": {"electrons_per_atom": 3.5, "centre_eV": -2.93, "lower_mark_eV": -6.7, "upper_mark_eV": -0.7}}, "states_at_the_fermi_level_per_eV_per_atom": 0.28, "mean_states_per_eV_per_atom_in_ranges_from_the_fermi_level": {"−1.5 to 0 eV": 0.28, "−0.3 to 0 eV": 0.26, "0 to 0.3 eV": 0.29, "0 to 1.5 eV": 0.29}, "shares_at_the_fermi_level_percent": {"Ge 4p": 22, "Au 5d": 6, "Ge 4s": 3, "the rest": 70}, "states_at_the_fermi_level_per_eV_per_atom_of_its_element": {"Au 5d": 0.043, "Ge 4s": 0.061, "Ge 4p": 0.49}}, "ground_state": {"method": "r²SCAN", "program": "our DFT code", "energy_above_hull_meV_per_atom": 58, "magnetic_order": "none"}, "notes_on_the_results": {"notes": ["Within 1.5 eV of the Fermi level the density of states, per eV and atom and averaged over about 0.1 eV, is highest (0.32) at +1.25 eV. Within 1.5 eV of the Fermi level it is lowest (0.26) at −0.20 eV.", "The rest of the states lies in shells that aren't named, such as most elements' outer s, or in no orbital, as between the atoms. At the Fermi level it is so large that the named shells are a poor description. Most metals' empty p shells aren't projected on, so their neighbours' counts and shares take in part of that weight."]}, "run_times": {"this_property": ["Our DFT code, r²SCAN single point with density of states (8 atoms, 363 k-points, 2,000-point k-mesh for the density of states): 11 s on 16 vCPUs (AMD EPYC)."]}}